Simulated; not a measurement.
{"formula": "MgSnSb", "space_group": "P2_1/m", "property": "plasma frequency and Fermi velocity", "method": {"name": "r²SCAN+rVV10", "program": "The DFT code and BoltzTraP2 26.3.1", "known_error": "In our tests on 28 metals, its plasma frequencies missed the measured ones by 13% in the median and were mostly too high, most of all in the magnets Fe and FeSn, at 1.7 and 2.6 times the measured."}, "notes": ["BoltzTraP2 interpolated the bands from 336 irreducible k-points. The sums over the Fermi surface are at 300 K, without spin–orbit coupling. The plasma frequency is Drude's, unscreened. All electrons are taken to have one mean free path λ, which isn't calculated. Correlations that make electrons heavier are left out."], "structure": {"cell": {"a": 4.279, "b": 4.091, "c": 9.317, "beta": 90.08}, "sites": [["Mg", "2e", 0.1723, 0.25, 0.3603], ["Sn", "2e", 0.2513, 0.25, 0.972], ["Sb", "2e", 0.3274, 0.25, 0.6711]], "relaxed_in": "r²SCAN+rVV10", "starting_structure": "a calculated one from the Alexandria database"}, "values": {"plasma_frequency_eV": 4.87, "rms_fermi_velocity_1e5_m_per_s": 10.1, "resistivity_times_mean_free_path_1e-16_ohm_m2": 22.6, "lowest_plasma_frequency_eV": 1.88, "highest_plasma_frequency_eV": 6.35, "resistivity_times_mean_free_path_along_best_axis_1e-16_ohm_m2": 13.6, "resistivity_times_mean_free_path_along_worst_axis_1e-16_ohm_m2": 97.8}, "ground_state": {"method": "r²SCAN+rVV10", "program": "dft", "energy_above_hull_meV_per_atom": 97, "magnetic_order": "none"}, "notes_on_the_results": {"notes": ["The plasma frequency is 6.35 eV along b, 5.23 along a and 1.88 along c, with a root mean square of 4.87. On their own k-mesh, these sums have 0.24 states per eV and atom at the Fermi level.", "The resistivity times λ is 13.6 × 10⁻¹⁶ Ω m² along b, 20.3 along a and 97.8 along c, with a harmonic mean of 22.6."]}, "run_times": {"this_property": ["r²SCAN+rVV10 single point with band energies, 3 runs (6 atoms, 288 k-points): from 5 s (bands at 133 k-points) to 13 s (bands at 320 k-points) on 16 vCPUs, summing to 28 s.", "BoltzTraP2, band interpolation and Boltzmann transport, 2 runs (6 atoms, 6 bands): 10 s (133 irreducible k-points) and 12 s (336 irreducible k-points) on 4 vCPUs (AMD EPYC).", "Together these used 8.9 vCPU-minutes."]}}